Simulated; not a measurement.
{"formula": "K2Mo2O7", "space_group": "P-1", "property": "orbital make-up of the electronic states", "method": {"name": "r²SCAN, with Löwdin's projections of the states", "program": "our DFT code", "known_error": "In our tests on 61 crystals, our DFT code and VASP agreed within 0.05 eV on a centre and 1 point on a share nine times in ten, but another choice of orbitals often changes a share by 10 to 60% of itself, and typically moves a centre by 0.1 eV, or by 0.3 for an early metal's d and 0.7 for a metal's p."}, "notes": ["Our DFT code projects the states on free atoms' orbitals, made orthogonal by Löwdin's method, and our own script averages over energy, so counts and shares are approximate.", "A shell's centre is the mean energy of the middle 80% of its filled states, over all its element's atoms, and its marks are the means around their 10% and 90% points. Its count includes its share of the bonds, so a formally empty shell has one too.", "What a shell has below the lowest energy that is counted, as in the 2s bands of N, O and F, is left out, so its count can be short.", "Energies are from the valence-band top, and states are counted down to −12 eV, or −17 for K 3p. A shell may have gaps between its marks, so its centre is a mean and needn't be a level. Weight in a distant band can pull a mark far out, and the centre too.", "The shares of the highest filled and the lowest empty state are means over any states that are degenerate with them. Those within 0.3 eV can differ, since a flatter band nearby can outweigh that state.", "The rest of the states lies in shells that aren't named, such as most elements' outer s, or in no orbital, as between the atoms. Most metals' empty p shells aren't projected on, so their neighbours' counts and shares take in part of that weight.", "The remaining notes are on the crystal's structure and ground state.", "In a wide-gap oxide of Ti, V, Nb, Ta, Mo or W, the gap in r²SCAN is typically 0 to 15% below the measured edge of absorption, by our tests."], "structure": {"cell": {"a": 6.979, "b": 7.244, "c": 7.56, "alpha": 82.08, "beta": 68.34, "gamma": 85.66}, "sites": [["K", "2i", 0.1943, 0.3374, 0.3445], ["K", "2i", 0.2612, 0.8805, 0.0641], ["Mo", "2i", 0.2531, 0.4121, 0.8074], ["Mo", "2i", 0.3269, 0.8497, 0.5535], ["O", "2i", 0.0109, 0.5901, 0.1492], ["O", "2i", 0.1183, 0.9608, 0.7107], ["O", "2i", 0.2136, 0.708, 0.4531], ["O", "2i", 0.3232, 0.2703, 0.9814], ["O", "2i", 0.3511, 0.6494, 0.7665], ["O", "2i", 0.3789, 0.3142, 0.593], ["O", "2i", 0.4431, 0.0312, 0.3579]], "relaxed_in": "r²SCAN", "starting_structure": "a measured one from the Crystallography Open Database"}, "values": {"filled_shells": {"K 3p": {"electrons_per_atom": 6.0, "centre_eV": -10.72, "lower_mark_eV": -10.9, "upper_mark_eV": -10.5}, "Mo 4d": {"electrons_per_atom": 3.4, "centre_eV": -3.52, "lower_mark_eV": -4.6, "upper_mark_eV": -2.4}, "O 2p": {"electrons_per_atom": 4.8, "centre_eV": -1.78, "lower_mark_eV": -4.1, "upper_mark_eV": -0.3}}, "shares_within_0.3_eV_of_the_valence_band_top_percent": {"O 2p": 98, "Mo 4d": 1, "the rest": 2}, "shares_within_0.3_eV_of_the_conduction_band_bottom_percent": {"Mo 4d": 61, "O 2p": 32, "the rest": 7}, "shares_of_the_highest_filled_state_percent": {"O 2p": 98, "the rest": 2}, "shares_of_the_lowest_empty_state_percent": {"Mo 4d": 62, "O 2p": 30, "the rest": 7}}, "ground_state": {"method": "r²SCAN", "program": "our DFT code", "energy_above_hull_meV_per_atom": 0, "magnetic_order": "none"}, "notes_on_the_results": {"notes": ["The highest energy at which K 3p holds most of the states is −10.47 eV, and the next band begins 5.75 eV above that."]}, "run_times": {"this_property": ["Our DFT code, r²SCAN single point with density of states (22 atoms, 4×4×4 k-mesh, 576-point k-mesh for the density of states): 58 s on 16 vCPUs (AMD EPYC)."]}}